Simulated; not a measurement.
{"formula": "NiRhPt2", "space_group": "I4/mmm", "property": "electric field gradients and quadrupole couplings", "method": {"name": "r²SCAN", "program": "our DFT code", "known_error": "These runs use our DFT code's usual PAW data, as the ground state did."}, "notes": ["The gradients are for atoms at rest. Vzz is the tensor's principal value of largest size. A coupling is the size of eQVzz/h, for the isotope's tabulated quadrupole moment Q (Stone, IAEA, INDC(NDS)-0833, 2021).", "Spin–orbit coupling is left out, which can move the gradients at and beside Pt. In our tests it moved some heavy elements' by next to nothing, and Bi's in Bi₂Se₃ by over half.", "We haven't compared a gradient at Pt with measurement, so the known error doesn't cover it.", "The gradients are those of the magnetic state, whose order, uneven filling of the orbitals or slight distortion can give a site a gradient or an asymmetry that the structure's symmetry forbids. Where it makes a site's atoms differ, the largest is given. An NQR line leaves out the hyperfine field of that order, which would split it.", "The remaining notes are on the crystal's structure and ground state.", "The magnetic orders were compared without spin–orbit coupling, which is strong on Rh, and can change which is lowest.", "r²SCAN can give a metal moments that are too large, or that the real one lacks, and can choose the wrong order."], "caution": "Some of these results are doubtful; see the notes after them.", "structure": {"cell": {"a": 3.813, "c": 7.669}, "sites": [["Ni", "2a", 0, 0, 0], ["Rh", "2b", 0, 0, 0.5], ["Pt", "4d", 0, 0.5, 0.25]], "relaxed_in": "r²SCAN", "starting_structure": "a calculated one from the Alexandria database"}, "values": {"sites": {"Ni": {"Vzz_1e21_V_per_m2": -1.76, "asymmetry": 0.0, "isotope": "61Ni", "quadrupole_coupling_size_MHz": 6.9, "highest_NQR_line_MHz": 3.45}, "Rh": {"Vzz_1e21_V_per_m2": -1.67, "asymmetry": 0.0}, "Pt": {"Vzz_1e21_V_per_m2": 1.0, "asymmetry": 0.0, "Vzz_axis": "along c"}}}, "ground_state": {"method": "r²SCAN", "program": "our DFT code", "energy_above_hull_meV_per_atom": 24, "magnetic_order": "ferromagnetic"}, "notes_on_the_results": {"notes": ["By Löwdin's projections in our DFT code, Pt's d orbitals hold 8.94 electrons, and dxy + dx²−y² − (dxz + dyz)/2 − dz² is −0.06, with z along the axis of Vzz. These counts move charge from anions to cations, so they compare only between sites with like neighbours, and to about 0.03 electron. A positive imbalance makes Vzz more positive, but uneven p orbitals, which aren't counted, often outweigh it.", "The gradient at Pt is what is left of large parts that cancel.", "The gradient at Ni is less sure than the known error says. In our repeats of gradients over 0.3 × 10²¹ V/m² that passed our other checks, our DFT code's and VASP's sizes differed by over a quarter at 17 of 48 sites of Ni, against 4% of the sites of most other elements.", "At Ni and Rh, a coarser mesh of k-points may change the gradient by up to a quarter, or by 0.04 × 10²¹ V/m² where it is small."]}, "run_times": {"this_property": ["Our DFT code, r²SCAN single point with electric field gradients (4 atoms, 18,000 k-points, spin-polarised): 67 s on 16 vCPUs (Intel Xeon).", "Our DFT code, r²SCAN single point with electric field gradients on a coarser k-mesh as a check (4 atoms, 6,615 k-points, spin-polarised): 94 s on 4 vCPUs (Intel Xeon).", "Our DFT code, r²SCAN single point (4 atoms, 3,888 k-points, spin-polarised): 65 s on 4 vCPUs (AMD EPYC).", "Together these used 28 vCPU-minutes."]}}